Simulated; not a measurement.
{"formula": "DyCl3", "space_group": "Cmcm", "property": "electric field gradients and quadrupole couplings", "method": {"name": "r²SCAN+rVV10", "program": "our DFT code", "known_error": "In our tests on 74 crystals, 83 quadrupole couplings of various elements lay typically 10% from the measured ones, and within 25% four times in five, though small ones can be far off."}, "notes": ["The gradients are for atoms at rest. Vzz is the tensor's principal value of largest size. A coupling is the size of eQVzz/h, for the isotope's tabulated quadrupole moment Q (Stone, IAEA, INDC(NDS)-0833, 2021). A site's number counts its element's sites in the structure's order.", "Any hyperfine field from the 4f moments of Dy is left out.", "The remaining notes are on the crystal's structure and ground state.", "Dy is calculated as trivalent, with its 4f electrons held in the core, so their moment and levels are left out. Its PAW file is pslibrary's, regenerated with an added f projector that was set by agreement with VASP.", "The gap in r²SCAN+rVV10 is usually too narrow, but the 4f levels that are left out, above all Pr's and Tb's, can really lie inside a wide gap, and make the real one narrower still."], "values": {"sites": {"Dy": {"Vzz_1e21_V_per_m2": null}, "Cl1": {"Vzz_1e21_V_per_m2": -7.68, "asymmetry": 0.01, "Vzz_axis": "along c", "isotope": "35Cl", "quadrupole_coupling_size_MHz": 15.2, "highest_NQR_line_MHz": 7.59}, "Cl2": {"Vzz_1e21_V_per_m2": -4.13, "asymmetry": 0.36, "Vzz_axis": "at 74° to its shortest bond (to Dy)", "isotope": "35Cl", "quadrupole_coupling_size_MHz": 8.16, "highest_NQR_line_MHz": 4.17}}}, "structure": {"cell": {"a": 3.781, "b": 11.759, "c": 8.444}, "sites": [["Dy", "4c", 0, 0.2427, 0.25], ["Cl", "4c", 0, 0.5848, 0.25], ["Cl", "8f", 0, 0.1477, 0.5664]], "relaxed_in": "r²SCAN+rVV10", "starting_structure": "a measured one from the Crystallography Open Database"}, "ground_state": {"method": "r²SCAN+rVV10", "program": "our DFT code", "energy_above_hull_meV_per_atom": 0, "magnetic_order_without_4f_moments": "none"}, "notes_on_the_results": {"notes": ["In 10²¹ V/m², Vzz comes out as −9.84 (asymmetry 0.05) at Dy. That isn't given as a value, since the 4f electrons are frozen as a round shell, which leaves out their own gradient.", "By Löwdin's projections, Cl1's p orbital along the axis of Vzz holds 1.89 electrons, and the two across it 1.77 each on average; Cl2's p orbital along the axis of Vzz holds 1.85 electrons, and the two across it 1.78 each on average. These counts move charge from anions to cations, so they compare only between sites with like neighbours, and to about 0.03 electron. In our tests an imbalance of under 0.2 electron followed the gradient poorly."]}, "run_times": {"this_property": ["Our DFT code, r²SCAN+rVV10 single point with electric field gradients (8 atoms, 240 k-points): 10 s on 4 vCPUs (AMD EPYC).", "Our DFT code, r²SCAN+rVV10 single point (8 atoms, 240 k-points): 14 s on 4 vCPUs (AMD EPYC).", "Together these used 96 vCPU-seconds."]}}